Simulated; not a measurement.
{"formula": "Sr2Zn2O2TeS", "space_group": "P3m1", "property": "elastic stiffness", "method": {"name": "r²SCAN, from the stresses under strains of about 1% with the atoms relaxed, at 0 K", "program": "dft", "known_error": "In our tests of r²SCAN on semiconductors and insulators without moments, the bulk modulus was typically 6% from the measured one (167 crystals), and the shear modulus 4%, mostly too high (57)."}, "notes": ["The constants are the independent ones, in Voigt's notation, with x along a and y in the plane of a and b.", "The first three moduli are a polycrystal's, as Hill's means of Reuss's and Voigt's bounds, and they give the sound speeds and the Debye temperature. The hydrostatic bulk modulus is a single crystal's, in the limit of zero pressure. The minimum conductivity is Cahill's estimate of what vibrations alone would carry in the same solid fully disordered, at high temperature, and isn't the crystal's.", "An elastically stable crystal can still have unstable vibrations.", "The values leave out spin–orbit coupling.", "The remaining notes are on the crystal's structure and ground state.", "The gap of an oxide of Zn, Cd, In or tetravalent Sn in r²SCAN is often half the real one.", "With spin–orbit coupling a gap in r²SCAN is usually too narrow, so it needn't be nearer the real one than the gap without."], "structure": {"cell": {"a": 4.063, "c": 11.906}, "sites": [["Sr", "1a", 0, 0, 0], ["Sr", "1b", "1/3", "2/3", 0.4688], ["Zn", "1c", "2/3", "1/3", 0.2556], ["Zn", "1c", "2/3", "1/3", 0.7865], ["O", "1c", "2/3", "1/3", 0.4139], ["O", "1c", "2/3", "1/3", 0.9453], ["Te", "1a", 0, 0, 0.6895], ["S", "1b", "1/3", "2/3", 0.1912]], "relaxed_in": "r²SCAN", "starting_structure": "a calculated one from the Open Quantum Materials Database"}, "values": {"bulk_modulus_GPa": 59.2, "shear_modulus_GPa": 29.6, "young_modulus_GPa": 76.0, "poisson_ratio": 0.29, "elastically_stable": true, "elastic_constants_GPa": {"C11": 109, "C12": 48.6, "C13": 35.7, "C33": 82.8, "C44": 29.1, "C14": 3.0}, "density_g_per_cm3": 4.85, "hydrostatic_bulk_modulus_GPa": 58.3, "bulk_modulus_bounds_GPa": [58.3, 60.2], "shear_modulus_bounds_GPa": [29.3, 29.8], "universal_anisotropy_index": 0.12, "bulk_over_shear_modulus": 2.0, "young_moduli_along_x_y_z_GPa": [81.7, 81.7, 66.7], "linear_compressibilities_along_x_y_z_per_TPa": [4.47, 4.47, 8.22], "longitudinal_sound_speed_km_per_s": 4.51, "transverse_sound_speed_km_per_s": 2.47, "mean_sound_speed_km_per_s": 2.75, "debye_temperature_K": 296, "minimum_lattice_thermal_conductivity_W_per_m_K": 0.68}, "ground_state": {"method": "r²SCAN", "program": "dft", "energy_above_hull_meV_per_atom": 26, "magnetic_order": "none"}, "run_times": {"this_property": ["r²SCAN relaxation in a fixed cell for the elastic constants, 4 runs (8 atoms, 144 k-points): from 16 s (6 steps) to 18 s (5 steps) on 16 vCPUs (AMD EPYC), summing to 66 s.", "r²SCAN relaxation in a fixed cell for the elastic constants (8 atoms, 144 k-points, 2 steps): 14 s on 4 vCPUs (AMD EPYC).", "Together these used 19 vCPU-minutes."]}}